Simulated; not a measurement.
{"formula": "MgCO3", "space_group": "P321", "property": "relaxed structure and formation energy", "method": {"name": "r²SCAN", "program": "dft", "known_error": "On oxides and halides in our tests, it missed measured formation enthalpies by 0.07 eV per atom and volumes by 1% on average. Its competing phases and elements may have used any of our builds. Put on one zero, their energies agreed within 0.13 meV per atom in nine of ten, but about one magnetic run in fifty ended in another state."}, "notes": ["A learned potential took the relaxation's first steps, and DFT finished it. No distortion of lower symmetry was looked for, except any that an order of spins or orbitals brings, so the crystal may be unstable against one.", "The hull is built from a list of measured and predicted phases of these elements, in the same method. Most of those were relaxed by a learned potential and then loosely by DFT, which in a few left the potential's cell as it was.", "A label such as Mg1 counts that element's sites, in the structure's order.", "The formation energy is relative to hcp Mg, graphite and O₂ molecules.", "The gap in r²SCAN is typically 20 to 30% too narrow, by our tests."], "structure": {"cell": {"a": 4.62, "c": 7.644}, "sites": [["Mg", "1a", 0, 0, 0], ["Mg", "2d", "1/3", "2/3", 0.3366], ["C", "1b", 0, 0, 0.5], ["C", "2d", "1/3", "2/3", 0.8262], ["O", "3f", 0.7221, 0, 0.5], ["O", "6g", 0.0566, 0.3875, 0.8266]], "relaxed_in": "r²SCAN", "before_relaxation": {"source": "a guess, made by putting other elements into another crystal's structure, and relaxing or resizing it with learned potentials", "space_group": "P321", "cell": {"a": 4.612, "c": 7.673}, "sites": [["Mg", "1a", 0, 0, 0], ["Mg", "2d", "1/3", "2/3", 0.3363], ["C", "1b", 0, 0, 0.5], ["C", "2d", "1/3", "2/3", 0.8261], ["O", "3f", 0.7218, 0, 0.5], ["O", "6g", 0.0562, 0.3871, 0.8266]]}}, "values": {"formation_energy_eV_per_atom": -2.183, "energy_above_hull_meV_per_atom": 28, "cohesive_energy_eV_per_atom": 5.75, "band_gap_eV": 5.65, "gap_is_direct": false, "least_direct_gap_eV": 6.03, "density_g_per_cm3": 2.97, "volume_Å3_per_atom": 9.42, "magnetic_order": "none", "dimensions_of_bonding": 3, "is_polar": false, "nearest_neighbours_Å": {"C–O": 1.28, "Mg–O": 2.1}, "neighbours": {"Mg1": "6 O at 2.14 Å [distorted MgO₆ trigonal prism]", "Mg2": "6 O at 2.10 Å [MgO₆ octahedron]", "C1": "3 O at 1.28 Å", "C2": "3 O at 1.28 Å", "O1": "1 C at 1.28 Å and 2 Mg at 2.10 Å", "O2": "1 C at 1.28 Å and 2 Mg at 2.10 and 2.14 Å"}, "shortest_distances_of_other_pairs_Å": {"Mg–Mg": 3.65}, "lowest_mixture_of_other_formulas": [{"formula": "Mg3O(CO3)2", "space_group": "I-42m", "share_of_atoms": 0.8, "formation_energy_eV_per_atom": -2.234, "structure_is_from": "the Materials Project"}, {"formula": "CO2", "space_group": "Pa-3", "share_of_atoms": 0.2, "formation_energy_eV_per_atom": -1.365, "structure_is_from": "the Materials Project"}], "energy_above_that_mixture_meV_per_atom": -122}, "measured": ["Measured on MgCO3 (R-3c): cohesive energy 5.648 eV per atom.", "Measured on MgCO3 (R-3c): cohesive energy 2725 kJ/mol (standard enthalpy of atomisation).", "Measured on MgCO3 (R-3c): cohesive energy 2707.7 kJ/mol (298.15 K, atomisation enthalpy at 298 K).", "Measured on MgCO3 (magnesite, R-3c): density 3.01 g/cm³ (from X-ray cell).", "Measured on MgCO3 (magnesite, R-3c): density 2.958 g/cm³.", "Measured on MgCO3 (R-3c): density 2958 kg/m³, or 2.958 g/cm³ (293 K).", "Measured on MgCO3 (R-3c): formation enthalpy -266 kcal/mol (298 K).", "Measured on MgCO3 (magnesite, R-3c): formation enthalpy -1113 kJ/mol (298.15 K).", "Measured on MgCO3 (R-3c): formation enthalpy -1112 kJ/mol (298.15 K, aqueous solubility measurements).", "Measured on MgCO3 (R-3c): volume 9.30 Å³/atom (diffraction).", "Measured on MgCO3 (R-3c): volume 9.31 Å³/atom (297 K, diffraction).", "Measured on MgCO3 (R-3c): volume 9.32 Å³/atom (diffraction)."], "notes_on_the_results": {"notes": ["Through its 6 O, each Mg shares corners with 6 Mg (Mg–O–Mg 121 to 122°) and 6 C. Through its 3 O, each C shares corners with 6 Mg.", "The crystal lies 28 meV per atom above another structure of this formula, a measured one (COD 9000971) in space group R-3c. That structure has a formation energy of −2.211 eV per atom and 9.3 Å³ per atom, and is listed with 10 atoms in its primitive cell. On its own mesh of k-points, that structure's gap is 5.8 eV in r²SCAN.", "The relaxed crystal is itself among the listed phases, one built by analogy with a form of CaCO₃.", "No moments survive from a start with parallel spins.", "The band gap is indirect, from K to A. The least direct gap lies at a point near k = (0, 0.02, 0.44). Here k is in the reciprocal axes of the conventional cell."]}, "run_times": {"relaxation_and_ground_state": ["The learned potential PET-MAD, first guess at the structure, which DFT may not use (15 atoms): 11 s on 4 vCPUs (Intel Xeon).", "r²SCAN single point, 2 runs (15 atoms): 8 s (75 k-points, spin-polarised) and 11 s (320 k-points) on 4 vCPUs (AMD EPYC).", "r²SCAN relaxation (15 atoms, 75 k-points, 4 steps): 9 s on 4 vCPUs (AMD EPYC).", "r²SCAN single point with band energies, 3 runs (15 atoms, 75 k-points): from 7 s (bands at 12 k-points) to 14 s (bands at 70 k-points) on 4 vCPUs (AMD EPYC), summing to 28 s.", "Together these used 4.5 vCPU-minutes."]}}